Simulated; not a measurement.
{"formula": "CuNiSe2", "space_group": "Pc", "property": "orbital make-up of the electronic states", "method": {"name": "r²SCAN, with Löwdin's projections of the states", "program": "our DFT code", "known_error": "In our tests on 61 crystals, our DFT code and VASP agreed within 0.05 eV on a centre and 1 point on a share nine times in ten, but another choice of orbitals often changes a share by 10 to 60% of itself, and typically moves a centre by 0.1 eV, or by 0.3 for an early metal's d and 0.7 for a metal's p."}, "notes": ["Our DFT code projects the states on free atoms' orbitals, made orthogonal by Löwdin's method, and our own script averages over energy, so counts and shares are approximate.", "A shell's centre is the mean energy of the middle 80% of its filled states, over all its element's atoms, and its marks are the means around their 10% and 90% points. Its count includes its share of the bonds, so a formally empty shell has one too.", "Energies are from the Fermi level, and states are counted down to −12 eV, or −17 for Se 4p. A shell may have gaps between its marks, so its centre is a mean and needn't be a level. Weight in a distant band can pull a mark far out, and the centre too.", "Densities of states are of both spins, and are converged to about 5%, except beside narrow peaks and in dips. Those at the Fermi level are averaged over about 0.1 eV, so beside a steep edge they take in its tail.", "The rest of the states lies in shells that aren't named, such as most elements' outer s, or in no orbital, as between the atoms. Most metals' empty p shells aren't projected on, so their neighbours' counts and shares take in part of that weight.", "These states are calculated without spin–orbit coupling, which would split Se 4p.", "The remaining notes are on the crystal's structure and ground state.", "Without a U, r²SCAN can turn an insulating sulfide or selenide with moments into a metal, as r²SCAN did GaV₄S₈ in our tests, though most such metals had no gap in HSE06 either.", "r²SCAN can give a metal moments that are too large, or that the real one lacks, and can choose the wrong order."], "caution": "The crystal's structure or ground state is in some doubt; see the notes after the results.", "values": {"filled_shells": {"Cu 3d": {"electrons_per_atom": 9.6, "centre_eV": -2.86, "lower_mark_eV": -4.4, "upper_mark_eV": -1.6}, "Ni 3d": {"electrons_per_atom": 8.7, "centre_eV": -2.14, "lower_mark_eV": -4.2, "upper_mark_eV": -0.8}, "Se 4p": {"electrons_per_atom": 4.6, "centre_eV": -4.16, "lower_mark_eV": -6.5, "upper_mark_eV": -0.9}}, "states_at_the_fermi_level_per_eV_per_atom": 0.49, "mean_states_per_eV_per_atom_in_ranges_from_the_fermi_level": {"−1.5 to 0 eV": 0.79, "−0.3 to 0 eV": 0.55, "0 to 0.3 eV": 0.51, "0 to 1.5 eV": 0.47}, "shares_at_the_fermi_level_percent": {"Se 4p": 44, "Ni 3d": 38, "Cu 3d": 12, "the rest": 6}, "states_at_the_fermi_level_per_eV_per_atom_of_its_element": {"Cu 3d": 0.23, "Ni 3d": 0.74, "Se 4p": 0.43}}, "structure": {"cell": {"a": 4.058, "b": 5.995, "c": 5.753, "beta": 106.44}, "sites": [["Cu", "2a", 0, 0.0404, 0], ["Ni", "2a", 0.3463, 0.4614, 0.0995], ["Se", "2a", 0.4275, 0.1902, 0.8074], ["Se", "2a", 0.9203, 0.3341, 0.2987]], "relaxed_in": "r²SCAN", "starting_structure": "a calculated one from the Alexandria database"}, "ground_state": {"method": "r²SCAN", "program": "our DFT code", "energy_above_hull_meV_per_atom": 80, "magnetic_order": "ferromagnetic", "kind_of_order_is_decided_in_this_method": false}, "notes_on_the_results": {"notes": ["Within 1.5 eV of the Fermi level the density of states, per eV and atom and averaged over about 0.1 eV, is highest (1.23) at −1.40 eV. Within 1.5 eV of the Fermi level it is lowest (0.30) at +1.35 eV.", "The remaining notes are on the crystal's structure and ground state.", "Another structure of this formula, one from Alexandria in space group P-1, lies 46 meV per atom below the crystal.", "The magnetic order is undecided, since the lowest states are too close to rank with confidence."]}, "run_times": {"this_property": ["Our DFT code, r²SCAN single point with density of states (8 atoms, 378 k-points, 2,244-point k-mesh for the density of states, spin-polarised): 4.2 min on 16 vCPUs (Intel Xeon)."]}}